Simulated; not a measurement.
{"formula": "Sb2OSe2", "space_group": "C2/m", "property": "relaxed structure and formation energy", "method": {"name": "r²SCAN+rVV10", "program": "our DFT code", "known_error": "On layered crystals in our tests, it missed measured formation enthalpies by 0.08 eV per atom and volumes by 1.9% on average. Its competing phases and elements may have used any of our builds. Put on one zero, their energies agreed within 0.13 meV per atom in nine of ten, but about one magnetic run in fifty ended in another state."}, "notes": ["A learned potential took the relaxation's first steps, and DFT finished it. No distortion of lower symmetry was looked for, except any that an order of spins or orbitals brings, so the crystal may be unstable against one.", "The values with spin–orbit coupling rest on a further run, with no atom moved. All the others leave it out. In our tests on six compounds, our DFT code and VASP differed by 0.01 eV per atom on average in the coupling's effect on the formation energy.", "The hull is built from a list of measured and predicted phases of these elements, in the same method. Most of those were relaxed by a learned potential and then loosely by DFT, which in a few left the potential's cell as it was.", "A label such as Sb1 counts that element's sites, in the structure's order.", "The formation energy is relative to rhombohedral Sb, O₂ molecules and trigonal Se.", "Without spin–orbit coupling, a narrow gap in r²SCAN+rVV10 of a compound of Sb, Te, Hg or Tl can be too wide as well as too narrow."], "caution": "Some of these results are doubtful; see the notes after them.", "values": {"formation_energy_eV_per_atom": -0.67, "energy_above_hull_meV_per_atom": 6, "cohesive_energy_eV_per_atom": 3.44, "band_gap_eV": 1.08, "gap_is_direct": false, "least_direct_gap_eV": 1.17, "density_g_per_cm3": 5.8, "volume_Å3_per_atom": 23.91, "magnetic_order": "none", "formation_energy_with_spin_orbit_eV_per_atom": -0.658, "band_gap_with_spin_orbit_eV": 1.04, "least_direct_gap_with_spin_orbit_eV": 1.11, "dimensions_of_bonding": 2, "is_polar": false, "nearest_neighbours_Å": {"Sb–O": 2.02, "Sb–Se": 2.58}, "neighbours": {"Sb1": "5 Se (1 at 2.58, 2 at 2.84 and 2 at 2.96 Å) [SbSe₅ square pyramid]", "Sb2": "3 O (1 at 2.02 and 2 at 2.17 Å) and 1 Se at 2.63 Å [SbO₃Se, all to one side, with angles of 73, 86, 98 and 143°]", "O": "3 Sb (1 at 2.02 and 2 at 2.17 Å)", "Se1": "3 Sb (1 at 2.58 and 2 at 2.96 Å)", "Se2": "3 Sb (1 at 2.63 and 2 at 2.84 Å)"}, "shortest_distances_of_other_pairs_Å": {"Sb–Sb": 3.38}, "lowest_mixture_of_other_formulas": [{"formula": "Sb2Se3", "space_group": "Pnma", "share_of_atoms": 0.667, "formation_energy_eV_per_atom": -0.289, "structure_is_from": "the Materials Project"}, {"formula": "Sb2O3", "space_group": "Pccn", "share_of_atoms": 0.333, "formation_energy_eV_per_atom": -1.449, "structure_is_from": "the Materials Project"}], "energy_above_that_mixture_meV_per_atom": 6}, "structure": {"cell": {"a": 11.375, "b": 4.107, "c": 10.526, "beta": 103.52}, "sites": [["Sb", "4i", 0.1144, 0, 0.3786], ["Sb", "4i", 0.2009, 0, 0.8713], ["O", "4i", 0.2586, 0, 0.0677], ["Se", "4i", 0.3462, 0, 0.4129], ["Se", "4i", 0.4131, 0, 0.8119]], "relaxed_in": "r²SCAN+rVV10", "before_relaxation": {"source": "a guess, made by putting other elements into another crystal's structure, and relaxing or resizing it with learned potentials", "space_group": "P-1", "cell": {"a": 6.163, "b": 8.257, "c": 11.273, "alpha": 100.6, "beta": 104.36, "gamma": 109.57}, "sites": [["Sb", "2i", 0.0233, 0.1626, 0.1246], ["Sb", "2i", 0.0313, 0.6646, 0.1263], ["Sb", "2i", 0.3503, 0.8639, 0.6071], ["Sb", "2i", 0.3688, 0.3731, 0.6286], ["O", "2i", 0.0351, 0.3996, 0.0654], ["O", "2i", 0.0498, 0.9049, 0.0672], ["Se", "2i", 0.2163, 0.5356, 0.4096], ["Se", "2i", 0.2183, 0.0275, 0.4104], ["Se", "2i", 0.4889, 0.2014, 0.8076], ["Se", "2i", 0.4961, 0.6987, 0.8051]]}}, "notes_on_the_results": {"notes": ["The crystal's relaxation began in space group P-1 with 20 atoms in the primitive cell, and ended within 0.03 Å of the higher symmetry of space group C2/m.", "Through its 5 Se, Sb1 shares edges with 4 Sb, and corners with 2 Sb (Sb–Se–Sb 102°). Through its 3 O and 1 Se, Sb2 shares edges with 2 Sb, and corners with 4 Sb (Sb–O/Se–Sb 102 to 143°).", "The strongest bonds, judged by their lengths, form layers, and the shortest contact between those is Se–Se at 3.55 Å.", "The Sb₂O₃ in the mixture lies 4 meV per atom below its usual form, which is in space group Fd-3m (COD 9007609).", "Another structure of this formula, one built by analogy with a form of Sb₂OS₂, in space group P-1, is level with the crystal, and has nearly the same volume.", "No moments survive from a start with parallel spins.", "The band gap is indirect, from a point near k = (0.87, 0.27, −0.47) to the zone-boundary point k = (1, 0, −0.5). The least direct gap lies at the zone-boundary point k = (1, 0, −0.5). Here k is in the reciprocal axes of the conventional cell."]}, "run_times": {"relaxation_and_ground_state": ["The learned potential PET-MAD, first guess at the structure, which DFT may not use (20 atoms): 14 s on 4 vCPUs (AMD EPYC).", "Our DFT code, r²SCAN+rVV10 single point (20 atoms, 24 k-points, spin-polarised): 13 s on 16 vCPUs (AMD EPYC).", "Our DFT code, r²SCAN+rVV10 single point, 2 runs (10 atoms): 8 s (30 k-points) and 15 s (48 k-points, spin-polarised) on 4 vCPUs (Intel Xeon).", "Our DFT code, r²SCAN+rVV10 relaxation, 4 runs: from 12 s (10 atoms, 48 k-points, 8 steps) to 28 s (20 atoms, 24 k-points, 12 steps) on 16 vCPUs (AMD EPYC), summing to 75 s.", "Our DFT code, r²SCAN+rVV10 single point with band energies (10 atoms, 48 k-points, bands at 88 k-points): 9 s on 16 vCPUs (AMD EPYC).", "Our DFT code, r²SCAN+rVV10 single point with band energies (10 atoms, 48 k-points, bands at 43 k-points): 18 s on 4 vCPUs (Intel Xeon).", "Our DFT code, r²SCAN+rVV10+SOC single point with band energies (10 atoms, 30 k-points, bands at 12 k-points): 10 s on 16 vCPUs (AMD EPYC).", "Together these used 32 vCPU-minutes."]}}